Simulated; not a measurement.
{"title": "Electromigration: the electrons' wind on dissolved Mo as it jumps into a vacancy of Ag", "method": "Plane-wave PAW DFT, at 570 eV with a Fermi–Dirac smearing of 0.1 eV and no spin–orbit coupling, in a cell of 64 sites at the cold lattice. r²SCAN relaxed this named jump's ends, from shaken starts, and its path, by a nudged elastic band of five images, and searched its start and top for lower electronic states. Other routes through the crystal weren't searched here. On a spline through that band, and with no further relaxation, 21 images (half of them by symmetry) gave self-consistent Hamiltonians on 5×5×5 k-points, which the program projected on s, p and d orbitals on 2×2×2. The highest energy is that of a parabola through the top three. The wind is from our own script, and not from that program. It sets each Hamiltonian into the infinite crystal, solves for the scattered waves at the Fermi level (broadened by 0.06 eV) to all orders, fills them as a current would with one relaxation time for all, in both spins, and sums their work on the atom and its yielding neighbours. Between images it interpolates the Hamiltonians by a cubic, and takes more points of that wherever the force peaks. PBEsol and RPBE take the same path, scaled to each one's own volume of the crystal, and start from the same spin state. This is a jump in the bulk, whereas atoms in a thin line mostly move along its boundaries and faces.", "our tests": "From cells of 64 sites to ones of 108 or 125, r²SCAN's K changed by 1 to 11% for the own atoms of Al, Cu and Mo, by 9 µΩ·cm (over half of a value near zero) for Rh's, and by 40% for Ni in NiAl. From about 100 sites to twice as many, it changed by 7% for that jump and by 4% for one of Al in CuAl2. Twice as many images changed it by 2% or less for Mn in Cu and Nb in Al3Nb, by 3 and 12 µΩ·cm (17% and nearly all, of values near zero) for Ir in IrAl and Rh in RhSi, and by 6 to 48% for Co in Cu, Rh, Ir, W and Co2Si, whose electronic state seems to switch on the way. A band of 11 images changed it by at most 5% in five crooked jumps, and twice the broadening raised Mo's by 11%. On unrelaxed jumps in PBEsol, a rough second route through the program's own linear response gave the force at the top within about 15% in Cu and Al and 35% in Mo. The single relaxation time is untested, and matters most where electrons and holes nearly cancel.", "lab check": "This method missed its lab check. Against 14 firmly measured effective charges times resistivities, nearly all in noble or simple metals, the main method had the wrong sign in 1 (sodium, whose cold cell distorted), and erred by a factor of 1.7 on average, with a wrong sign counted as tenfold. Against 14 less certain ones it had the wrong sign in 4, and the factor was 3.3. In transition metals its sign was wrong in 3 of 4. Most measurements include the direct force, and laboratories differ severalfold. We found none for Ru, Mo, Rh, Ir, W or a compound.", "host": {"formula": "Ag", "structure": "fcc", "space group": "Fm-3m (225)", "a, b and c in r²SCAN, Å": [4.105, 4.105, 4.105]}, "jump": {"sites": "from the Ag site to another", "length, Å": 2.9, "in units of a, b and c": [0.0, 0.5, 0.5]}, "result": {"about": "K is the current's work over the whole jump, divided by the jump's length, the charge e and the current density. It's negative where the atom is pushed along the electrons' flow, towards the anode, and K over the metal's resistivity is the wind's part of this jump's effective charge Z*. The field's direct force isn't in it. An element's measured Z* combines all the jumps that carry it through the crystal, and a solute's also has the flow of vacancies around it.", "the wind's coefficient K, in µΩ·cm, for a current along the jump": {"r²SCAN": -287, "PBEsol": -527, "RPBE": -343}, "K with the Fermi level 0.05 eV lower and higher, in r²SCAN": [-287, -288], "direction": "As calculated, with the current along the jump, the wind pushes it along the electrons' flow in each method, and their range is 62% of their mean. This record's doubts may reach the sign too.", "the size of its mean force at 10 MA/cm², in r²SCAN, eV/µm": 0.29, "the highest energy over the start, with no current, eV": {"r²SCAN": 0.7, "PBEsol": 0.92, "RPBE": 0.72}, "rates": {"about": "The common logarithm of (kT/h) exp(−E/kT), per second, for this jump once the vacancy is there, with the highest energy as E. The prefactor is assumed, so it may be a power of ten or two off. In our tests, larger cells changed such barriers by up to 7%, or by up to about 2.5 powers of ten at 105 °C.", "105 °C": {"r²SCAN": 3.6, "PBEsol": 0.6, "RPBE": 3.3}, "400 °C": {"r²SCAN": 7.9, "PBEsol": 6.3, "RPBE": 7.8}}}, "along the path, in r²SCAN": {"the atom's progress along the jump at each image, Å": [0.01, 0.09, 0.18, 0.29, 0.42, 0.59, 0.76, 0.94, 1.11, 1.28, 1.45, 1.62, 1.79, 1.97, 2.14, 2.32, 2.48, 2.61, 2.72, 2.81, 2.89], "energy at each image, eV": [0.0, 0.0, 0.02, 0.06, 0.13, 0.23, 0.37, 0.5, 0.61, 0.68, 0.7, 0.68, 0.61, 0.5, 0.37, 0.23, 0.13, 0.06, 0.02, 0.0, 0.0], "K in each stretch between images, µΩ·cm (none where the atom advances under 0.08 Å, though the work there counts in the whole)": [null, -333, -314, -294, -278, -270, -272, -277, -285, -288, -288, -284, -278, -271, -270, -279, -295, -314, -333, null], "its nearest atoms in r²SCAN, Å": {"at the start": ["4 Ag at 2.84", "1 Ag at 2.87", "3 Ag at 2.88", "3 Ag at 2.89"], "at the top": ["4 Ag at 2.70", "2 Ag at 3.04", "2 Ag at 3.05"]}, "its moment at each image, μB": [3.0, 3.1, 3.1, 3.1, 3.2, 3.2, 3.3, 3.3, 3.3, 3.3, 3.3, 3.3, 3.3, 3.3, 3.3, 3.2, 3.2, 3.1, 3.1, 3.1, 3.0], "the whole defect's resistivity, µΩ·cm per at.%": {"by our script, with Ziman's formula, along the jump": {"at the start": 7.04, "at the middle image": 5.23}, "at the start, as a mean over directions": {"by that formula": 7.67, "by the program's own solver, in r²SCAN": 7.28}}}, "doubts": ["Some of these results are doubtful; see the notes after them."], "series": ["The electrons' wind on dissolved Mo in conductors for wiring", "The electrons' wind on atoms that jump 2.90 Å into a vacancy of Ag"], "structures, in r²SCAN": {"crystal": {"primitive vectors, Å": [[0.0, 2.0523, 2.0523], [2.0523, 0.0, 2.0523], [2.0523, 2.0523, 0.0]], "atoms, Å": ["Ag 0 0 0"], "supercell, in primitive vectors": [[4, 0, 0], [0, 4, 0], [0, 0, 4]]}, "the jump's two sites, Å": [[0.0, 0.0, 0.0], [0.0, 2.0523, 2.0523]], "the atom and its nearest at the start, from its first site": ["Mo -0.002 0.008 0.011", "Ag -1.99 2.036 0.04", "Ag -1.992 0.035 2.04", "Ag 1.992 0.037 2.037", "Ag 1.991 2.037 0.039", "Ag 0 -2.023 2.044", "Ag -0.002 2.04 -2.023", "Ag 0.001 -2.029 -2.03", "Ag 2.032 -2.037 -0.002", "Ag -2.034 -2.042 -0.001", "Ag -2.034 -0.002 -2.04", "Ag 2.033 0.001 -2.041", "Ag 0.001 0.032 4.087", "Ag 0.002 4.085 0.032", "Ag -4.093 0.001 0.003", "Ag 4.094 0.007 0.005", "Ag -0.002 -4.111 0.006", "Ag -0.001 0.006 -4.111"], "the atom and its nearest at the top, from its first site": ["Mo 0 1.026 1.026", "Ag 2.248 -0.025 2.079", "Ag -2.248 2.077 -0.026", "Ag 2.252 2.077 -0.022", "Ag -2.252 -0.025 2.074", "Ag -0.006 -1.875 1.948", "Ag 0.006 3.927 0.105", "Ag 0.002 1.952 -1.881", "Ag -0.002 0.1 3.933", "Ag -2.029 2.041 4.027", "Ag 2.029 0.011 -1.974", "Ag 2.029 -1.977 0.011", "Ag -2.029 4.029 2.041", "Ag -2.032 0.012 -1.981", "Ag -2.034 -1.979 0.008", "Ag 2.032 2.04 4.033", "Ag 2.034 4.031 2.045", "Ag -0.001 -2.006 -2.007", "Ag 0.001 4.058 4.059"]}, "notes_on_the_results": {"doubts": ["The band itself, on fewer k-points, had its top at 0.96 eV.", "The functionals differ widely here. A magnetic defect's scattering depends on how near each puts its spin-split levels to the Fermi level, so the first one's value is no surer than the others'.", "The search found moments, which the wind's runs have, but the path was relaxed without them."]}, "run_times": ["r²SCAN relaxation of the perfect crystal (1 atoms): 7 s on 8 vCPUs (AMD EPYC).", "r²SCAN relaxations and nudged elastic band in the DFT code (63 atoms): 7,257 s on 16 vCPUs (Intel Xeon).", "r²SCAN single points along a jump, with their models in local orbitals, in the DFT code (63 atoms): 3,616 s on 16 vCPUs (AMD EPYC).", "PBEsol stresses of the perfect crystal, for its volume, in the DFT code (1 atoms): 8 s on 8 vCPUs (AMD EPYC).", "PBEsol single points along a jump, with their models in local orbitals, in the DFT code (63 atoms): 4,471 s on 16 vCPUs (Intel Xeon 6975P-C).", "RPBE stresses of the perfect crystal, for its volume, in the DFT code (1 atoms): 8 s on 8 vCPUs (AMD EPYC).", "RPBE single points along a jump, with their models in local orbitals, in the DFT code (63 atoms): 2,947 s on 16 vCPUs (AMD EPYC).", "r²SCAN residual resistivity in the DFT code (63 atoms): 436 s on 16 vCPUs (Intel Xeon 6975P-C)."]}